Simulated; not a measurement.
{"formula": "Ta2NbRu", "space_group": "P4/mmm", "property": "relaxed structure and formation energy", "method": {"name": "r²SCAN", "program": "dft", "known_error": "On alloys and other crystals with few anions or none in our tests, it missed measured formation enthalpies by 0.05 eV per atom and volumes by 1.5% on average. Its competing phases and elements may have used one too. Put on one zero, their energies agreed within 0.13 meV per atom in nine of ten, but about one magnetic run in fifty ended in another state."}, "notes": ["A learned potential took the relaxation's first steps, and DFT finished it. No distortion of lower symmetry was looked for, except any that an order of spins or orbitals brings, so the crystal may be unstable against one.", "The values with spin–orbit coupling rest on a further run, with no atom moved. All the others leave it out.", "The hull is built from a list of measured and predicted phases of these elements, in the same method. Most of those were relaxed by a learned potential and then loosely by DFT, which in a few left the potential's cell as it was.", "In our tests the cohesive energies of 22 transition metals missed by 0.4 eV per atom on average, and a compound carries its elements' errors in proportion.", "The states at the Fermi level are averaged over about 0.1 eV.", "The formation energy is relative to bcc Ta, bcc Nb and hcp Ru."], "structure": {"cell": {"a": 4.556, "c": 3.207}, "sites": [["Ta", "2e", 0, 0.5, 0.5], ["Nb", "1a", 0, 0, 0], ["Ru", "1c", 0.5, 0.5, 0]], "relaxed_in": "r²SCAN", "before_relaxation": {"source": "a calculated one from the Open Quantum Materials Database", "space_group": "P4/mmm", "cell": {"a": 4.577, "c": 3.225}, "sites": [["Ta", "2e", 0, 0.5, 0.5], ["Nb", "1a", 0, 0, 0], ["Ru", "1c", 0.5, 0.5, 0]]}}, "values": {"formation_energy_eV_per_atom": -0.313, "energy_above_hull_meV_per_atom": 0, "cohesive_energy_eV_per_atom": 7.47, "band_gap_eV": 0.0, "states_at_fermi_level_per_eV_per_atom": 0.44, "unenhanced_sommerfeld_coefficient_mJ_per_K2_per_mol_of_atoms": 1.03, "density_g_per_cm3": 13.87, "volume_Å3_per_atom": 16.64, "magnetic_order": "none", "formation_energy_with_spin_orbit_eV_per_atom": -0.32, "band_gap_with_spin_orbit_eV": 0.0, "states_at_fermi_level_with_spin_orbit_per_eV_per_atom": 0.45, "dimensions_of_bonding": 3, "is_polar": false, "nearest_neighbours_Å": {"Ta–Nb": 2.79, "Ta–Ru": 2.79}, "neighbours": {"Ta": "4 Nb at 2.79 Å, 4 Ru at 2.79 Å and 6 Ta (2 at 3.21 and 4 at 3.22 Å)", "Nb": "8 Ta at 2.79 Å, 2 Nb at 3.21 Å and 4 Ru at 3.22 Å", "Ru": "8 Ta at 2.79 Å, 2 Ru at 3.21 Å and 4 Nb at 3.22 Å"}, "lowest_mixture_of_other_formulas": [{"formula": "Ta2Nb2Ru", "space_group": "I4/mmm", "share_of_atoms": 0.5, "formation_energy_eV_per_atom": -0.254, "structure_is_from": "Alexandria"}, {"formula": "Ta3NbRu2", "space_group": "Cmmm", "share_of_atoms": 0.3, "formation_energy_eV_per_atom": -0.365, "structure_is_from": "Alexandria"}, {"formula": "Ta3Ru", "space_group": "P4/mmm", "share_of_atoms": 0.2, "formation_energy_eV_per_atom": -0.313, "structure_is_from": "Alexandria"}], "energy_above_that_mixture_meV_per_atom": -14}, "notes_on_the_results": {"notes": ["Another structure of this formula, one from the Materials Project in space group Fm-3m, lies 20 meV per atom above the crystal.", "The relaxed crystal is itself among the listed phases, one from OQMD.", "No lower state came from starting with parallel or opposed spins."]}, "run_times": {"relaxation_and_ground_state": ["The learned potential PET-MAD, first guess at the structure, which DFT may not use (4 atoms): 10 s on 4 vCPUs (AMD EPYC).", "r²SCAN single point, 10 runs: from 7 s (4 atoms, 448 k-points, light settings) to 21 s (8 atoms, 224 k-points, spin-polarised, light settings) on 4 vCPUs, summing to 2.0 min.", "r²SCAN relaxation (4 atoms, 512 k-points, 6 steps): 12 s on 4 vCPUs (Intel Xeon).", "r²SCAN relaxation (4 atoms, 3,146 k-points, 4 steps): 11 s on 16 vCPUs (AMD EPYC).", "r²SCAN single point with band energies (4 atoms, 648 k-points, bands at 301 k-points): 13 s on 4 vCPUs (Intel Xeon).", "r²SCAN single point with density of states (4 atoms, 2,662 k-points): 12 s on 4 vCPUs (Intel Xeon).", "r²SCAN+SOC single point with density of states (4 atoms, 2,662 k-points): 15 s on 16 vCPUs (AMD EPYC).", "Together these used 18 vCPU-minutes."]}}